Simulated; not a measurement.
{"formula": "K3Ta3Si2O13", "space_group": "P-62m", "property": "Bader charges", "method": {"name": "r²SCAN, with Bader's analysis of the density", "program": "our DFT code", "known_error": "In our tests on over 100 crystals, our DFT code's and VASP's mean charges of an element differed by 0.01 e in the median, and by about 0.3 e at most, in perchlorates, where our DFT code's match a calculation with all the electrons."}, "notes": ["Sites are numbered by element in the order of the structure's list, and are given only where an element's atoms differ by 0.05 e or more.", "A Bader charge is not an oxidation state: in a salt it's usually smaller, and in an alloy it also counts how the atoms share the space.", "Our own script averages the atoms' charges, and gives any maximum of the density on a bond between two like atoms of a non-metal or metalloid to those atoms.", "The values leave out spin–orbit coupling.", "The remaining notes are on the crystal's structure and ground state.", "A real form can lie above another if it is made at high pressure or temperature. DFT can also misrank two forms, as r²SCAN puts rutile above anatase, and hcp Co above bcc.", "In a wide-gap oxide of Ti, V, Nb, Ta, Mo or W, the gap in r²SCAN is typically 0 to 15% below the measured edge of absorption, by our tests."], "structure": {"cell": {"a": 9.103, "c": 7.784}, "sites": [["K", "3f", 0.3953, 0, 0], ["K", "3g", 0.4015, 0, 0.5], ["Ta", "6i", 0.7629, 0, 0.2501], ["Si", "4h", "1/3", "2/3", 0.2109], ["O", "2c", "1/3", "2/3", 0], ["O", "3f", 0.7262, 0, 0], ["O", "3g", 0.7728, 0, 0.5], ["O", "6i", 0.1767, 0, 0.2314], ["O", "12l", 0.1808, 0.6948, 0.2733]], "relaxed_in": "r²SCAN", "starting_structure": "a measured one from the Crystallography Open Database"}, "values": {"mean_charges_e": {"K": 0.87, "Ta": 3.1, "Si": 3.33, "O": -1.43}, "charges_of_unlike_sites_e": {"O1": -1.7, "O2": -1.28, "O3": -1.24, "O4": -1.26, "O5": -1.55}, "mean_basin_volumes_Å3": {"K": 17.9, "Ta": 9.0, "Si": 2.7, "O": 14.9}}, "ground_state": {"method": "r²SCAN", "program": "our DFT code", "energy_above_hull_meV_per_atom": 6, "magnetic_order": "none"}, "notes_on_the_results": {"notes": ["The remaining notes are on the crystal's structure and ground state.", "The crystal lies 6 meV per atom above another structure of this formula, one built by analogy with a form of K₃U₃Si₂O₁₃, in space group P31c."]}, "run_times": {"this_property": ["Our DFT code, r²SCAN single point with Bader charges (42 atoms, 80 k-points): 27 s on 16 vCPUs (AMD EPYC)."]}}